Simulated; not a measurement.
{"formula": "Bi2Mo3O12", "space_group": "P2_1/c", "property": "point defect", "of": {"defect": "Mo on Bi's site", "site": ["Bi", "4e", 0.09, 0.1294, 0.4181]}, "method": {"name": "DD-RSH-CAM supercell at one k-point, with the atoms held where r²SCAN left them after a search in PBEsol, and corrected for its size", "program": "VASP 6.6.1, with our DFT code for the band gap and the permittivities, and pydefect 0.10.1 for the correction", "known_error": "This sort of defect wasn't checked systematically, but donors' levels deeper than 0.1 eV were 0.4 eV from measured ones on average, and anion vacancies' 0.2 eV."}, "notes": ["Each charge's spin was chosen in PBEsol, at a k-point that splits degenerate levels, so a higher one may be the true one. Places off the site weren't searched at a charge of +3, and so small an ion may lie lower at one. Only the nearest neighbours are listed, so longer bonds may be left out.", "The remaining notes are on the crystal's structure and ground state.", "With spin–orbit coupling a gap in r²SCAN is usually too narrow, so it needn't be nearer the real one than the gap without."], "caution": "Some of these results are doubtful; see the notes after them.", "structure": {"cell": {"a": 7.709, "b": 11.463, "c": 11.951, "beta": 114.61}, "sites": [["Bi", "4e", 0.09, 0.1294, 0.4181], ["Bi", "4e", 0.2634, 0.6329, 0.7562], ["Mo", "4e", 0.0435, 0.6139, 0.4191], ["Mo", "4e", 0.2601, 0.1321, 0.8006], ["Mo", "4e", 0.4241, 0.6501, 0.1073], ["O", "4e", 0.0444, 0.2087, 0.8007], ["O", "4e", 0.0606, 0.0542, 0.2394], ["O", "4e", 0.1276, 0.2108, 0.0783], ["O", "4e", 0.1345, 0.5493, 0.5777], ["O", "4e", 0.1564, 0.0584, 0.6603], ["O", "4e", 0.2219, 0.6962, 0.1489], ["O", "4e", 0.2319, 0.7043, 0.4328], ["O", "4e", 0.2962, 0.5606, 0.9791], ["O", "4e", 0.3035, 0.0289, 0.9111], ["O", "4e", 0.3754, 0.2069, 0.4284], ["O", "4e", 0.4568, 0.0503, 0.2799], ["O", "4e", 0.4881, 0.185, 0.7973]], "relaxed_in": "r²SCAN", "starting_structure": "a calculated one from the Materials Project"}, "values": {"host_band_gap_eV": 4.48, "stable_charges": null, "transition_levels": [{"charges": "+3/+2", "above_valence_band_eV": null, "below_conduction_band_eV": null}, {"charges": "+2/+1", "above_valence_band_eV": null, "below_conduction_band_eV": null}, {"charges": "+1/0", "above_valence_band_eV": null, "below_conduction_band_eV": null}, {"charges": "0/-1", "above_valence_band_eV": null, "below_conduction_band_eV": null}, {"charges": "-1/-2", "above_valence_band_eV": null, "below_conduction_band_eV": null}]}, "ground_state": {"method": "r²SCAN", "program": "our DFT code", "energy_above_hull_meV_per_atom": 0, "magnetic_order": "none"}, "notes_on_the_results": {"notes": ["Charges from +3 to −3 were calculated, in a supercell of 136 atoms whose images lie 12.0 Å apart. There, at one mean-value k-point, away from Γ, VASP relaxed 30 defect structures with PBEsol, and then, with r²SCAN, the best at each charge that the defect held. A relaxation stops, often at its first step in the second functional, once it is predicted to gain under 4 meV more in the first or 8 meV in the second, and that gain is counted. One that runs out of steps may have up to 50 meV left. The size correction (after Kumagai and Oba) uses a static permittivity of 18 to 37 by axis. Of two sites it is on the one that is lowest at a charge of +3, by 0.23 eV in PBEsol. Its other charges were started only there, and on another site its levels may differ.", "VASP then ran DD-RSH-CAM on seven of the defect's structures and on the perfect cell, with the atoms held. Those are the states that were stable in r²SCAN or might become so, and the hybrid hasn't tested any other charge. The valence-band top is the perfect cell's highest level, moved by r²SCAN's step from its k-point to the true top, and the gap of 4.5 eV is DD-RSH-CAM's by our DFT code. These values leave out spin–orbit coupling, which narrows the ground state's gap by 0.17 eV. DD-RSH-CAM's share of exact exchange falls from 100% at short range to 20% at long range, which is the inverse of the crystal's electronic permittivity, and is half way between at 0.4 Å. Where a band edge is made of d levels whose shell isn't full, DD-RSH-CAM's gap can be far too wide: by 1 to 3 eV in the monoxides from MnO to NiO (Liu et al., 2020, J. Phys.: Condens. Matter 32, 015502). In our tests it is 0.7 eV too wide in TiO₂, whose shell is empty, and in LiCoO₂, whose cobalt has no moment, it is 6.5 eV where HSE06 gives 4.2.", "As the Fermi level rises through the gap, the defect's charge seems to go from +3 to +2, then +1, then 0, then −1, then −2. (+3/+2) isn't settled, and came out 2.23 eV above the valence-band top and 2.25 eV below the conduction-band bottom. (+2/+1) isn't settled, and came out 2.34 eV above the valence-band top and 2.14 eV below the conduction-band bottom. (+1/0) isn't settled, and came out 3.14 eV above the valence-band top and 1.34 eV below the conduction-band bottom. (0/−1) isn't settled, and came out 3.15 eV above the valence-band top and 1.33 eV below the conduction-band bottom. (−1/−2) isn't settled, and came out 3.75 eV above the valence-band top and 0.72 eV below the conduction-band bottom.", "Counting from the valence-band top, the study from r²SCAN's energies, in HSE06's gap of 3.7 eV, has (+3/+2) at 1.98 eV; (+2/+1) at 2.25 eV; (+1/−1) at 2.77 eV; (−1/−2) at 3.47 eV. That puts (+3/+2) 1.70 eV, (+2/+1) 1.44 eV, (+1/−1) 0.91 eV and (−1/−2) 0.21 eV below HSE06's conduction-band bottom.", "At a charge of +3, it has 6 O at 1.77 to 2.24 Å, where Bi had 6 O at 2.23 to 2.61 Å (of which 1 O is now 2.90 Å away), and lies 0.4 Å off the site, and 3 O atoms have moved 0.8 to 1.0 Å towards the defect's site. At a charge of +2, with one unpaired electron and 78% of the atoms' spin on one Mo, it has 6 O at 1.79 to 2.15 Å, where Bi had 6 O at 2.23 to 2.61 Å (of which 1 O is now 2.95 Å away), and lies 0.5 Å off the site, and 3 O atoms have moved 0.8 to 0.9 Å towards the defect's site. At a charge of +1, with two unpaired electrons and 89% of the atoms' spin on one Mo, it has 5 O at 1.91 to 2.08 Å, where Bi had 6 O at 2.23 to 2.61 Å (of which 1 O is now 3.12 Å away), and lies 0.6 Å off the site. At a charge of 0, with one unpaired electron and 86% of the atoms' spin on two Mo, it has 6 O at 1.87 to 2.17 Å, where Bi had 6 O at 2.23 to 2.61 Å (of which 1 O is now 3.21 Å away), and lies 0.6 Å off the site, and 5 O atoms have moved 0.5 to 0.7 Å off their sites. At a charge of −1, with two unpaired electrons and 63% of the atoms' spin on one Mo, it has 6 O at 2.00 to 2.19 Å, where Bi had 6 O at 2.23 to 2.61 Å (of which 1 O is now 3.14 Å away), and lies 0.6 Å off the site.", "At a charge of +3, DD-RSH-CAM leaves a force of 2.3 eV/Å, net of any in the perfect cell, on an atom, so that state might gain up to some tenths of an eV by relaxing.", "Where Mo has a partly filled d or f shell, its levels are less sure, since its structures and spins are r²SCAN's, and a hybrid too can misplace such a shell. At a charge of −2 the host's own atoms have taken moments in the hybrid, which the runs without spin lack. That can make it far too stable, so these levels and energies can't be trusted.", "The study in r²SCAN has these doubts, which the hybrid hasn't tested. A separate search, for the crystal's doping limits, found this defect lower, with a formation energy at the valence-band top of −4.22 eV at a charge of +3, though perhaps on another site. So a stable charge or a level may be missing or wrong here.", "Another form of this crystal is 1 meV per atom lower, so this one may be unstable to a distortion that this supercell can't hold.", "The remaining notes are on the crystal's structure and ground state.", "The ground state's band edges weren't searched for again with spin–orbit coupling, so its gap with that may be too wide.", "Without spin–orbit coupling, a wide gap in r²SCAN of an oxide of Bi is typically within about 10% of the measured edge of absorption."]}, "run_times": {"this_property": ["Our DFT code, r²SCAN DFPT permittivity and Born charges with their ground state (68 atoms, 20 k-points, further k-points of its own for the field's response): 2.1 min on 16 vCPUs (AMD EPYC).", "Our DFT code, RPA@r²SCAN dielectric matrix at one q-point with its ground state (68 atoms, 1 k-point, 4,005 empty bands, 100 eV screening cutoff): 6.5 min on 16 vCPUs (AMD EPYC).", "Our DFT code, DD-RSH-CAM single point (68 atoms, 6 k-points): 4.7 min on 32 vCPUs (AMD EPYC).", "Our DFT code, DD-RSH-CAM's screened stand-in single point with band energies (68 atoms, 6 k-points, bands at 3 k-points): 7.3 min on 32 vCPUs (AMD EPYC).", "Our DFT code, r²SCAN single point (68 atoms, 12 k-points): 19 s on 16 vCPUs (AMD EPYC).", "Our DFT code, HSE06 single point with band energies (68 atoms, 6 k-points, bands at 3 k-points): 7.0 min on 32 vCPUs (AMD EPYC).", "Our DFT code, r²SCAN single point with band energies (68 atoms, 24 k-points, bands at 4 k-points): 31 s on 16 vCPUs (AMD EPYC).", "Our DFT code, r²SCAN DFPT Γ-point phonons, permittivity and Born charges with their ground state (68 atoms, 20 k-points, further k-points of its own for the field's response): 13 min on 16 vCPUs (AMD EPYC).", "pydefect, finite-size charge corrections, 38 runs: 2 to 4 s each on 4 vCPUs, summing to 1.7 min.", "Its runs, timed or not, include those on the perfect crystal, and the semilocal search for the defect's structures."]}}